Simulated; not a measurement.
{"material": "amorphous La₂Si₂O₇ on GaN", "family": "amorphous insulators on GaN and silicon carbide", "design": {"channel": "GaN", "host": "Si", "guest": "La", "share": 0.5, "nitrogen": 0}, "what": "one periodic stack of amorphous La₂Si₂O₇ and GaN(0001), with two interfaces", "formula": "Ga120La20H18N120O79Si20", "method": "Quenched from the melt with the learned potential PET-MAD, and partly relaxed in r²SCAN with the channel's inner planes held. The barriers use this stack's line-up, HSE06 edges for the channel, and dielectric-dependent PBE0 edges for the vibrating glass. The channel is two mirrored halves, whose backs are capped with hydrogen and face each other across a gap.", "check_against_measurements": {"summary": "Barriers for holes were compared with 18 photoemission values from three groups, mostly of simple oxides on GaN. A change of insulator within one group's values was 0.63 eV off, against 1.03 eV for predicting no change, but among the metal oxides alone it was hardly better than predicting no change. Barriers for electrons failed the same check (1.6 eV off, no better than no change), and oxynitrides, the interface's own dipole and the other properties are unchecked.", "properties": {"barrier for holes": {"bar": "missed, with an error in a change of 0.63 eV, where 0.5 was allowed and predicting no change gives 1.03", "least_change_taken_as_resolved": "0.65 eV"}}, "failed": {"barrier for electrons": "an error in a change of 1.63 eV, against a bar of 0.50 and 1.60 for predicting no change"}}, "known_limit": "Against 12 measured cases on GaN and SiC, ten of this method's conduction edges were within about 0.8 eV, as often high as low. MgO's was about 3 eV too low, and that of an oxide of Al and Ti 1.5 eV too high. So a change in the barrier for electrons between insulators was no better than predicting none.", "caveats": ["By our own rule, a cell is partly crystallised if its cations' strongest Bragg peak is over half a perfect crystal's. Glassy ones have 0.15 to 0.4 of it, and some lie between.", "The hybrid's gaps of these glasses can miss those of real films by about 2 eV either way. Silica's is 9.9 eV against a measured 8.9 (Afanas'ev and Stesmans, 2000), and MgO's barriers on GaN are 2.3 eV for holes and 0.1 for electrons, against a measured 1.2 and 2.8 (Supardan and colleagues, 2019)."], "against_photoemission": "This very pair wasn't compared. In the check's La₂O₃ on GaN, the barrier for holes is 0.97 eV below one group's measured value. In the check's SiO₂ on GaN, the barrier for holes is within 0.1 eV of the median of 2 series of measurements (whose values span 1.2 eV). This design may miss by another amount.", "quench_ps": 13.8, "partly_crystallised": false, "strongest_bragg_peak_of_the_cations": 0.324, "barriers_ev": {"electrons": 2.568, "holes": 1.031}, "r2scan_gap_at_one_k_point_ev": 2.253, "largest_force_left_ev_angstrom": 0.105, "structure_from_learned_potential": {"lattice_angstrom": [[9.567, 5.524, 0.0], [-9.567, 5.524, 0.0], [0.0, 0.0, 47.194]], "sites_fractional": [["Ga", 0.0128, 0.5078, 0.5913], ["Ga", 0.172, 0.837, 0.5954], ["Ga", 0.0023, 0.0002, 0.5941], ["Ga", 0.1706, 0.339, 0.5949], ["Ga", 0.342, 0.6745, 0.5937], ["Ga", 0.3369, 0.1724, 0.596], ["Ga", 0.5026, 0.5053, 0.5943], ["Ga", 0.6686, 0.8361, 0.5944], ["Ga", 0.498, 0.0008, 0.5941], ["Ga", 0.6635, 0.3357, 0.5912], ["Ga", 0.8376, 0.6708, 0.5937], ["Ga", 0.8347, 0.1691, 0.5953], ["N", 0.1758, 0.6761, 0.5799], ["N", 0.3323, 0.0057, 0.5813], ["N", 0.1685, 0.1705, 0.5826], ["N", 0.3366, 0.503, 0.5808], ["N", 0.5051, 0.8375, 0.5799], ["N", 0.4985, 0.3374, 0.5797], ["N", 0.6703, 0.6689, 0.5811], ["N", 0.8369, 0.0036, 0.5816], ["N", 0.6682, 0.1695, 0.5812], ["N", 0.8388, 0.5029, 0.5817], ["N", 0.0042, 0.8355, 0.5805], ["N", 0.002, 0.334, 0.5807], ["Ga", 0.1688, 0.6691, 0.5389], ["Ga", 0.3329, 0.0008, 0.5398], ["Ga", 0.1674, 0.1674, 0.5401], ["Ga", 0.3337, 0.5002, 0.5394], ["Ga", 0.5006, 0.8336, 0.5391], ["Ga", 0.4986, 0.3335, 0.5388], ["Ga", 0.6668, 0.6669, 0.5395], ["Ga", 0.8337, 0.0004, 0.5398], ["Ga", 0.6669, 0.1661, 0.5395], ["Ga", 0.8342, 0.5008, 0.5392], ["Ga", 0.0011, 0.8338, 0.5393], ["Ga", 0.0001, 0.3323, 0.5393], ["N", 0.0, 0.5, 0.5259], ["N", 0.1667, 0.8333, 0.5259], ["N", 0.0, 0.0, 0.5259], ["N", 0.1667, 0.3333, 0.5259], ["N", 0.3333, 0.6667, 0.5259], ["N", 0.3333, 0.1667, 0.5259], ["N", 0.5, 0.5, 0.5259], ["N", 0.6667, 0.8333, 0.5259], ["N", 0.5, 0.0, 0.5259], ["N", 0.6667, 0.3333, 0.5259], ["N", 0.8333, 0.6667, 0.5259], ["N", 0.8333, 0.1667, 0.5259], ["Ga", 0.0, 0.5, 0.4844], ["Ga", 0.1667, 0.8333, 0.4844], ["Ga", 0.0, 0.0, 0.4844], ["Ga", 0.1667, 0.3333, 0.4844], ["Ga", 0.3333, 0.6667, 0.4844], ["Ga", 0.3333, 0.1667, 0.4844], ["Ga", 0.5, 0.5, 0.4844], ["Ga", 0.6667, 0.8333, 0.4844], ["Ga", 0.5, 0.0, 0.4844], ["Ga", 0.6667, 0.3333, 0.4844], ["Ga", 0.8333, 0.6667, 0.4844], ["Ga", 0.8333, 0.1667, 0.4844], ["N", 0.1667, 0.6667, 0.4709], ["N", 0.3333, 1.0, 0.4709], ["N", 0.1667, 0.1667, 0.4709], ["N", 0.3333, 0.5, 0.4709], ["N", 0.5, 0.8333, 0.4709], ["N", 0.5, 0.3333, 0.4709], ["N", 0.6667, 0.6667, 0.4709], ["N", 0.8333, 1.0, 0.4709], ["N", 0.6667, 0.1667, 0.4709], ["N", 0.8333, 0.5, 0.4709], ["N", 0.0, 0.8333, 0.4709], ["N", 1.0, 0.3333, 0.4709], ["Ga", 0.1667, 0.6667, 0.4294], ["Ga", 0.3333, 1.0, 0.4294], ["Ga", 0.1667, 0.1667, 0.4294], ["Ga", 0.3333, 0.5, 0.4294], ["Ga", 0.5, 0.8333, 0.4294], ["Ga", 0.5, 0.3333, 0.4294], ["Ga", 0.6667, 0.6667, 0.4294], ["Ga", 0.8333, 1.0, 0.4294], ["Ga", 0.6667, 0.1667, 0.4294], ["Ga", 0.8333, 0.5, 0.4294], ["Ga", 0.0, 0.8333, 0.4294], ["Ga", 1.0, 0.3333, 0.4294], ["N", 0.0, 0.5, 0.4159], ["N", 0.1667, 0.8333, 0.4159], ["N", 0.0, 0.0, 0.4159], ["N", 0.1667, 0.3333, 0.4159], ["N", 0.3333, 0.6667, 0.4159], ["N", 0.3333, 0.1667, 0.4159], ["N", 0.5, 0.5, 0.4159], ["N", 0.6667, 0.8333, 0.4159], ["N", 0.5, 0.0, 0.4159], ["N", 0.6667, 0.3333, 0.4159], ["N", 0.8333, 0.6667, 0.4159], ["N", 0.8333, 0.1667, 0.4159], ["Ga", 0.0, 0.5, 0.3744], ["Ga", 0.1667, 0.8333, 0.3744], ["Ga", 0.0, 0.0, 0.3744], ["Ga", 0.1667, 0.3333, 0.3744], ["Ga", 0.3333, 0.6667, 0.3744], ["Ga", 0.3333, 0.1667, 0.3744], ["Ga", 0.5, 0.5, 0.3744], ["Ga", 0.6667, 0.8333, 0.3744], ["Ga", 0.5, 0.0, 0.3744], ["Ga", 0.6667, 0.3333, 0.3744], ["Ga", 0.8333, 0.6667, 0.3744], ["Ga", 0.8333, 0.1667, 0.3744], ["N", 0.1667, 0.6667, 0.3608], ["N", 0.3333, 1.0, 0.3608], ["N", 0.1667, 0.1667, 0.3608], ["N", 0.3333, 0.5, 0.3608], ["N", 0.5, 0.8333, 0.3608], ["N", 0.5, 0.3333, 0.3608], ["N", 0.6667, 0.6667, 0.3608], ["N", 0.8333, 1.0, 0.3608], ["N", 0.6667, 0.1667, 0.3608], ["N", 0.8333, 0.5, 0.3608], ["N", 0.0, 0.8333, 0.3608], ["N", 1.0, 0.3333, 0.3608], ["H", 0.3333, 1.0, 0.3392], ["H", 0.1667, 0.1667, 0.3392], ["H", 0.3333, 0.5, 0.3392], ["H", 0.5, 0.8333, 0.3392], ["H", 0.6667, 0.6667, 0.3392], ["H", 0.6667, 0.1667, 0.3392], ["H", 0.8333, 0.5, 0.3392], ["H", 0.0, 0.8333, 0.3392], ["H", 1.0, 0.3333, 0.3392], ["Ga", 0.9996, 0.4973, 0.0027], ["Ga", 0.1642, 0.8271, 0.0021], ["Ga", 0.998, 0.9939, 0.0015], ["Ga", 0.1621, 0.3256, 0.0016], ["Ga", 0.3309, 0.6549, 0.9974], ["Ga", 0.3357, 0.1619, 0.9988], ["Ga", 0.4966, 0.4914, 0.0014], ["Ga", 0.6638, 0.8274, 0.004], ["Ga", 0.4894, 0.9899, 0.9981], ["Ga", 0.671, 0.3292, 0.9978], ["Ga", 0.8339, 0.6608, 0.9996], ["Ga", 0.8279, 0.1576, 0.0017], ["N", 0.1713, 0.6613, 0.014], ["N", 0.3296, 0.9958, 0.014], ["N", 0.1678, 0.1608, 0.013], ["N", 0.3304, 0.4933, 0.0143], ["N", 0.4925, 0.8249, 0.0125], ["N", 0.5025, 0.327, 0.0128], ["N", 0.6651, 0.6588, 0.0132], ["N", 0.8326, 0.9954, 0.0155], ["N", 0.6594, 0.1568, 0.0123], ["N", 0.8309, 0.4942, 0.0145], ["N", 0.9962, 0.8286, 0.0145], ["N", 0.9952, 0.3263, 0.0137], ["Ga", 0.1683, 0.6662, 0.0552], ["Ga", 0.3333, 0.0, 0.055], ["Ga", 0.1676, 0.1657, 0.0549], ["Ga", 0.3333, 0.5003, 0.0553], ["Ga", 0.4975, 0.8323, 0.0546], ["Ga", 0.5007, 0.3319, 0.0545], ["Ga", 0.6671, 0.665, 0.0552], ["Ga", 0.834, 0.0001, 0.0562], ["Ga", 0.665, 0.1655, 0.0544], ["Ga", 0.8323, 0.4991, 0.0553], ["Ga", 0.9992, 0.8325, 0.0554], ["Ga", 0.9994, 0.3325, 0.0554], ["N", 0.0, 0.5, 0.0686], ["N", 0.1667, 0.8333, 0.0686], ["N", 0.0, 0.0, 0.0686], ["N", 0.1667, 0.3333, 0.0686], ["N", 0.3333, 0.6667, 0.0686], ["N", 0.3333, 0.1667, 0.0686], ["N", 0.5, 0.5, 0.0686], ["N", 0.6667, 0.8333, 0.0686], ["N", 0.5, 0.0, 0.0686], ["N", 0.6667, 0.3333, 0.0686], ["N", 0.8333, 0.6667, 0.0686], ["N", 0.8333, 0.1667, 0.0686], ["Ga", 0.0, 0.5, 0.1101], ["Ga", 0.1667, 0.8333, 0.1101], ["Ga", 0.0, 0.0, 0.1101], ["Ga", 0.1667, 0.3333, 0.1101], ["Ga", 0.3333, 0.6667, 0.1101], ["Ga", 0.3333, 0.1667, 0.1101], ["Ga", 0.5, 0.5, 0.1101], ["Ga", 0.6667, 0.8333, 0.1101], ["Ga", 0.5, 0.0, 0.1101], ["Ga", 0.6667, 0.3333, 0.1101], ["Ga", 0.8333, 0.6667, 0.1101], ["Ga", 0.8333, 0.1667, 0.1101], ["N", 0.1667, 0.6667, 0.1236], ["N", 0.3333, 1.0, 0.1236], ["N", 0.1667, 0.1667, 0.1236], ["N", 0.3333, 0.5, 0.1236], ["N", 0.5, 0.8333, 0.1236], ["N", 0.5, 0.3333, 0.1236], ["N", 0.6667, 0.6667, 0.1236], ["N", 0.8333, 1.0, 0.1236], ["N", 0.6667, 0.1667, 0.1236], ["N", 0.8333, 0.5, 0.1236], ["N", 0.0, 0.8333, 0.1236], ["N", 1.0, 0.3333, 0.1236], ["Ga", 0.1667, 0.6667, 0.1651], ["Ga", 0.3333, 1.0, 0.1651], ["Ga", 0.1667, 0.1667, 0.1651], ["Ga", 0.3333, 0.5, 0.1651], ["Ga", 0.5, 0.8333, 0.1651], ["Ga", 0.5, 0.3333, 0.1651], ["Ga", 0.6667, 0.6667, 0.1651], ["Ga", 0.8333, 1.0, 0.1651], ["Ga", 0.6667, 0.1667, 0.1651], ["Ga", 0.8333, 0.5, 0.1651], ["Ga", 0.0, 0.8333, 0.1651], ["Ga", 1.0, 0.3333, 0.1651], ["N", 0.0, 0.5, 0.1787], ["N", 0.1667, 0.8333, 0.1787], ["N", 0.0, 0.0, 0.1787], ["N", 0.1667, 0.3333, 0.1787], ["N", 0.3333, 0.6667, 0.1787], ["N", 0.3333, 0.1667, 0.1787], ["N", 0.5, 0.5, 0.1787], ["N", 0.6667, 0.8333, 0.1787], ["N", 0.5, 0.0, 0.1787], ["N", 0.6667, 0.3333, 0.1787], ["N", 0.8333, 0.6667, 0.1787], ["N", 0.8333, 0.1667, 0.1787], ["Ga", 0.0, 0.5, 0.2201], ["Ga", 0.1667, 0.8333, 0.2201], ["Ga", 0.0, 0.0, 0.2201], ["Ga", 0.1667, 0.3333, 0.2201], ["Ga", 0.3333, 0.6667, 0.2201], ["Ga", 0.3333, 0.1667, 0.2201], ["Ga", 0.5, 0.5, 0.2201], ["Ga", 0.6667, 0.8333, 0.2201], ["Ga", 0.5, 0.0, 0.2201], ["Ga", 0.6667, 0.3333, 0.2201], ["Ga", 0.8333, 0.6667, 0.2201], ["Ga", 0.8333, 0.1667, 0.2201], ["N", 0.1667, 0.6667, 0.2337], ["N", 0.3333, 1.0, 0.2337], ["N", 0.1667, 0.1667, 0.2337], ["N", 0.3333, 0.5, 0.2337], ["N", 0.5, 0.8333, 0.2337], ["N", 0.5, 0.3333, 0.2337], ["N", 0.6667, 0.6667, 0.2337], ["N", 0.8333, 1.0, 0.2337], ["N", 0.6667, 0.1667, 0.2337], ["N", 0.8333, 0.5, 0.2337], ["N", 0.0, 0.8333, 0.2337], ["N", 1.0, 0.3333, 0.2337], ["H", 0.3333, 1.0, 0.2553], ["H", 0.1667, 0.1667, 0.2553], ["H", 0.3333, 0.5, 0.2553], ["H", 0.5, 0.8333, 0.2553], ["H", 0.6667, 0.6667, 0.2553], ["H", 0.6667, 0.1667, 0.2553], ["H", 0.8333, 0.5, 0.2553], ["H", 0.0, 0.8333, 0.2553], ["H", 1.0, 0.3333, 0.2553], ["O", 0.8868, 0.2821, 0.6962], ["O", 0.0527, 0.5195, 0.6303], ["O", 0.9707, 0.9994, 0.962], ["O", 0.7542, 0.7642, 0.7981], ["O", 0.914, 0.5292, 0.6958], ["O", 0.1644, 0.0902, 0.7639], ["O", 0.9156, 0.0319, 0.7801], ["O", 0.5073, 0.1286, 0.9183], ["O", 0.663, 0.5734, 0.8516], ["Si", 0.5364, 0.0566, 0.8904], ["La", 0.4106, 0.7279, 0.8439], ["O", 0.8621, 0.6971, 0.6335], ["Si", 0.8518, 0.4334, 0.8644], ["O", 0.0208, 0.6436, 0.918], ["O", 0.6825, 0.8523, 0.9655], ["La", 0.5542, 0.7756, 0.9212], ["O", 0.2731, 0.8453, 0.8438], ["La", 0.5841, 0.2655, 0.7843], ["Si", 0.1925, 0.5199, 0.6447], ["O", 0.699, 0.3347, 0.7229], ["O", 0.1419, 0.8247, 0.6351], ["O", 0.8334, 0.0657, 0.8472], ["La", 0.9313, 0.934, 0.8374], ["Si", 0.8606, 0.7064, 0.7878], ["La", 0.5311, 0.55, 0.7948], ["O", 0.4662, 0.0938, 0.864], ["O", 0.6668, 0.8903, 0.7415], ["O", 0.2422, 0.8956, 0.7274], ["O", 0.9088, 0.3249, 0.857], ["Si", 0.3702, 0.0358, 0.9403], ["O", 0.4731, 0.7436, 0.7932], ["La", 0.1931, 0.8842, 0.7802], ["O", 0.4871, 0.3504, 0.8233], ["O", 0.7736, 0.2252, 0.7874], ["Si", 0.4077, 0.0076, 0.7289], ["O", 0.995, 0.785, 0.81], ["O", 0.3833, 0.747, 0.7398], ["O", 0.4902, 0.3431, 0.8778], ["La", 0.9267, 0.9459, 0.7299], ["O", 0.828, 0.1319, 0.962], ["O", 0.5181, 0.5, 0.6347], ["O", 0.5375, 0.3736, 0.6802], ["La", 0.1376, 0.7173, 0.692], ["O", 0.4628, 0.4641, 0.9625], ["O", 0.344, 0.6115, 0.9573], ["Si", 0.0803, 0.1428, 0.7844], ["O", 0.2371, 0.9713, 0.9192], ["O", 0.4324, 0.9574, 0.9602], ["O", 0.1218, 0.1422, 0.8173], ["La", 0.5767, 0.3937, 0.9255], ["O", 0.1743, 0.5344, 0.678], ["La", 0.6844, 0.9854, 0.7887], ["O", 0.6441, 0.6201, 0.9088], ["O", 0.7942, 0.9527, 0.919], ["Si", 0.0077, 0.8361, 0.6455], ["O", 0.1131, 0.2956, 0.7744], ["Si", 0.4067, 0.9982, 0.8354], ["Si", 0.5071, 0.3528, 0.6448], ["La", 0.2847, 0.3167, 0.737], ["O", 0.8332, 0.1757, 0.635], ["O", 0.3438, 0.5035, 0.8333], ["O", 0.4638, 0.8887, 0.8936], ["O", 0.3642, 0.2184, 0.6348], ["Si", 0.3446, 0.6644, 0.7701], ["O", 0.1356, 0.8004, 0.9644], ["Si", 0.822, 0.9854, 0.9518], ["O", 0.9425, 0.7726, 0.7575], ["O", 0.8697, 0.7838, 0.8767], ["O", 0.4753, 0.3663, 0.7622], ["O", 0.7659, 0.537, 0.7883], ["La", 0.88, 0.3345, 0.9313], ["O", 0.9974, 0.8206, 0.6797], ["La", 0.2754, 0.2884, 0.8518], ["O", 0.6452, 0.3582, 0.6303], ["Si", 0.3187, 0.4535, 0.9487], ["O", 0.5333, 0.751, 0.6939], ["O", 0.713, 0.3696, 0.8433], ["O", 0.8583, 0.6495, 0.9612], ["O", 0.5, 0.9569, 0.7097], ["O", 0.0125, 0.9792, 0.6339], ["La", 0.8415, 0.3801, 0.6542], ["O", 0.3317, 0.6509, 0.6323], ["La", 0.99, 0.4115, 0.79], ["O", 0.6133, 0.7639, 0.8702], ["La", 0.6881, 0.7098, 0.6669], ["O", 0.349, 0.5248, 0.7625], ["O", 0.6239, 0.1987, 0.6748], ["La", 0.6164, 0.985, 0.6618], ["O", 0.8238, 0.9481, 0.6854], ["Si", 0.8559, 0.1719, 0.8722], ["O", 0.4723, 0.9751, 0.6313], ["O", 0.6988, 0.3332, 0.9592], ["La", 0.0962, 0.7965, 0.8811], ["La", 0.0051, 0.1567, 0.6679], ["O", 0.4321, 0.1559, 0.7151], ["O", 0.6645, 0.8288, 0.6331], ["Si", 0.5902, 0.4038, 0.8505], ["Si", 0.0066, 0.6621, 0.9511], ["O", 0.7833, 0.4104, 0.8962], ["O", 0.53, 0.9668, 0.8259], ["O", 0.0957, 0.151, 0.7095], ["O", 0.9619, 0.4423, 0.7448], ["Si", 0.5295, 0.8297, 0.722], ["O", 0.9723, 0.2136, 0.8974], ["O", 0.7069, 0.1299, 0.8889], ["O", 0.3627, 0.0689, 0.8111], ["O", 0.3142, 0.3985, 0.9166], ["O", 0.1708, 0.3661, 0.6348], ["Si", 0.8713, 0.3924, 0.7167], ["Si", 0.7019, 0.6857, 0.8776], ["O", 0.1714, 0.3314, 0.9624], ["O", 0.2052, 0.6565, 0.783], ["O", 0.9772, 0.5843, 0.857], ["O", 0.353, 0.1545, 0.959], ["Si", 0.5752, 0.2654, 0.6986], ["La", 0.1205, 0.1243, 0.9192], ["O", 0.1204, 0.0589, 0.8743], ["O", 0.4627, 0.0318, 0.761], ["O", 0.0076, 0.5195, 0.9638]]}, "structure_after_r2scan": {"lattice_angstrom": [[9.567, 5.524, 0.0], [-9.567, 5.524, 0.0], [0.0, 0.0, 47.194]], "sites_fractional": [["Ga", 0.0106, 0.5087, 0.5908], ["Ga", 0.1714, 0.8374, 0.5943], ["Ga", 0.0019, 0.9984, 0.5945], ["Ga", 0.1692, 0.3419, 0.5966], ["Ga", 0.3396, 0.6744, 0.5944], ["Ga", 0.336, 0.1726, 0.596], ["Ga", 0.5026, 0.506, 0.5944], ["Ga", 0.6675, 0.8352, 0.5952], ["Ga", 0.4983, 0.0019, 0.5937], ["Ga", 0.6627, 0.3361, 0.5913], ["Ga", 0.8375, 0.6712, 0.5939], ["Ga", 0.8339, 0.1673, 0.5954], ["N", 0.1753, 0.6758, 0.5793], ["N", 0.3328, 0.0071, 0.5808], ["N", 0.1671, 0.1721, 0.5832], ["N", 0.3354, 0.5032, 0.5813], ["N", 0.504, 0.8366, 0.5802], ["N", 0.4979, 0.3378, 0.5796], ["N", 0.67, 0.6694, 0.581], ["N", 0.8364, 0.0022, 0.5817], ["N", 0.6692, 0.1707, 0.5809], ["N", 0.837, 0.5032, 0.5811], ["N", 0.003, 0.8357, 0.5798], ["N", 0.0012, 0.3341, 0.5809], ["Ga", 0.169, 0.6691, 0.5388], ["Ga", 0.333, 0.0012, 0.5397], ["Ga", 0.167, 0.1679, 0.5407], ["Ga", 0.3333, 0.5001, 0.54], ["Ga", 0.5004, 0.8333, 0.5395], ["Ga", 0.4986, 0.3336, 0.539], ["Ga", 0.6669, 0.6671, 0.5397], ["Ga", 0.8336, 0.0, 0.5401], ["Ga", 0.6672, 0.1665, 0.5395], ["Ga", 0.8339, 0.501, 0.5392], ["Ga", 0.0007, 0.8338, 0.5392], ["Ga", 0.0002, 0.3322, 0.5396], ["N", 0.0, 0.5, 0.5259], ["N", 0.1667, 0.8333, 0.5259], ["N", 0.0, 0.0, 0.5259], ["N", 0.1667, 0.3333, 0.5259], ["N", 0.3333, 0.6667, 0.5259], ["N", 0.3333, 0.1667, 0.5259], ["N", 0.5, 0.5, 0.5259], ["N", 0.6667, 0.8333, 0.5259], ["N", 0.5, 0.0, 0.5259], ["N", 0.6667, 0.3333, 0.5259], ["N", 0.8333, 0.6667, 0.5259], ["N", 0.8333, 0.1667, 0.5259], ["Ga", 0.0, 0.5, 0.4844], ["Ga", 0.1667, 0.8333, 0.4844], ["Ga", 0.0, 0.0, 0.4844], ["Ga", 0.1667, 0.3333, 0.4844], ["Ga", 0.3333, 0.6667, 0.4844], ["Ga", 0.3333, 0.1667, 0.4844], ["Ga", 0.5, 0.5, 0.4844], ["Ga", 0.6667, 0.8333, 0.4844], ["Ga", 0.5, 0.0, 0.4844], ["Ga", 0.6667, 0.3333, 0.4844], ["Ga", 0.8333, 0.6667, 0.4844], ["Ga", 0.8333, 0.1667, 0.4844], ["N", 0.1667, 0.6667, 0.4709], ["N", 0.3333, 1.0, 0.4709], ["N", 0.1667, 0.1667, 0.4709], ["N", 0.3333, 0.5, 0.4709], ["N", 0.5, 0.8333, 0.4709], ["N", 0.5, 0.3333, 0.4709], ["N", 0.6667, 0.6667, 0.4709], ["N", 0.8333, 1.0, 0.4709], ["N", 0.6667, 0.1667, 0.4709], ["N", 0.8333, 0.5, 0.4709], ["N", 0.0, 0.8333, 0.4709], ["N", 1.0, 0.3333, 0.4709], ["Ga", 0.1667, 0.6667, 0.4294], ["Ga", 0.3333, 1.0, 0.4294], ["Ga", 0.1667, 0.1667, 0.4294], ["Ga", 0.3333, 0.5, 0.4294], ["Ga", 0.5, 0.8333, 0.4294], ["Ga", 0.5, 0.3333, 0.4294], ["Ga", 0.6667, 0.6667, 0.4294], ["Ga", 0.8333, 1.0, 0.4294], ["Ga", 0.6667, 0.1667, 0.4294], ["Ga", 0.8333, 0.5, 0.4294], ["Ga", 0.0, 0.8333, 0.4294], ["Ga", 1.0, 0.3333, 0.4294], ["N", 0.0, 0.5, 0.4159], ["N", 0.1667, 0.8333, 0.4159], ["N", 0.0, 0.0, 0.4159], ["N", 0.1667, 0.3333, 0.4159], ["N", 0.3333, 0.6667, 0.4159], ["N", 0.3333, 0.1667, 0.4159], ["N", 0.5, 0.5, 0.4159], ["N", 0.6667, 0.8333, 0.4159], ["N", 0.5, 0.0, 0.4159], ["N", 0.6667, 0.3333, 0.4159], ["N", 0.8333, 0.6667, 0.4159], ["N", 0.8333, 0.1667, 0.4159], ["Ga", 0.0, 0.5, 0.3744], ["Ga", 0.1667, 0.8333, 0.3744], ["Ga", 0.0, 0.0, 0.3744], ["Ga", 0.1667, 0.3333, 0.3744], ["Ga", 0.3333, 0.6667, 0.3744], ["Ga", 0.3333, 0.1667, 0.3744], ["Ga", 0.5, 0.5, 0.3744], ["Ga", 0.6667, 0.8333, 0.3744], ["Ga", 0.5, 0.0, 0.3744], ["Ga", 0.6667, 0.3333, 0.3744], ["Ga", 0.8333, 0.6667, 0.3744], ["Ga", 0.8333, 0.1667, 0.3744], ["N", 0.1667, 0.6667, 0.3608], ["N", 0.3333, 1.0, 0.3608], ["N", 0.1667, 0.1667, 0.3608], ["N", 0.3333, 0.5, 0.3608], ["N", 0.5, 0.8333, 0.3608], ["N", 0.5, 0.3333, 0.3608], ["N", 0.6667, 0.6667, 0.3608], ["N", 0.8333, 1.0, 0.3608], ["N", 0.6667, 0.1667, 0.3608], ["N", 0.8333, 0.5, 0.3608], ["N", 0.0, 0.8333, 0.3608], ["N", 1.0, 0.3333, 0.3608], ["H", 0.3333, 1.0, 0.3392], ["H", 0.1667, 0.1667, 0.3392], ["H", 0.3333, 0.5, 0.3392], ["H", 0.5, 0.8333, 0.3392], ["H", 0.6667, 0.6667, 0.3392], ["H", 0.6667, 0.1667, 0.3392], ["H", 0.8333, 0.5, 0.3392], ["H", 0.0, 0.8333, 0.3392], ["H", 1.0, 0.3333, 0.3392], ["Ga", 0.0003, 0.5005, 0.0026], ["Ga", 0.1653, 0.8304, 0.0023], ["Ga", 0.9976, 0.9963, 0.0009], ["Ga", 0.163, 0.3284, 0.0014], ["Ga", 0.3311, 0.6578, 0.9974], ["Ga", 0.3353, 0.1651, 0.9993], ["Ga", 0.4973, 0.4944, 0.0013], ["Ga", 0.6638, 0.8303, 0.0036], ["Ga", 0.4899, 0.9938, 0.9978], ["Ga", 0.6706, 0.3325, 0.9976], ["Ga", 0.8352, 0.6637, 0.9992], ["Ga", 0.8283, 0.1609, 0.0018], ["N", 0.1718, 0.6641, 0.0142], ["N", 0.3307, 0.9988, 0.0141], ["N", 0.1669, 0.163, 0.0131], ["N", 0.3311, 0.4961, 0.0143], ["N", 0.4928, 0.8283, 0.0124], ["N", 0.5025, 0.3301, 0.0131], ["N", 0.6663, 0.662, 0.013], ["N", 0.8328, 0.998, 0.0155], ["N", 0.6598, 0.16, 0.0124], ["N", 0.8317, 0.4973, 0.0145], ["N", 0.9969, 0.8316, 0.0144], ["N", 0.9963, 0.3295, 0.0137], ["Ga", 0.1685, 0.6665, 0.0552], ["Ga", 0.3335, 0.0004, 0.055], ["Ga", 0.1672, 0.1659, 0.0548], ["Ga", 0.3332, 0.5006, 0.0552], ["Ga", 0.4973, 0.8327, 0.0544], ["Ga", 0.5008, 0.3325, 0.0545], ["Ga", 0.6673, 0.6654, 0.0549], ["Ga", 0.834, 0.0003, 0.056], ["Ga", 0.6647, 0.1659, 0.0542], ["Ga", 0.8322, 0.4994, 0.0551], ["Ga", 0.9991, 0.8329, 0.0553], ["Ga", 0.9995, 0.3329, 0.0553], ["N", 0.0, 0.5, 0.0686], ["N", 0.1667, 0.8333, 0.0686], ["N", 0.0, 0.0, 0.0686], ["N", 0.1667, 0.3333, 0.0686], ["N", 0.3333, 0.6667, 0.0686], ["N", 0.3333, 0.1667, 0.0686], ["N", 0.5, 0.5, 0.0686], ["N", 0.6667, 0.8333, 0.0686], ["N", 0.5, 0.0, 0.0686], ["N", 0.6667, 0.3333, 0.0686], ["N", 0.8333, 0.6667, 0.0686], ["N", 0.8333, 0.1667, 0.0686], ["Ga", 0.0, 0.5, 0.1101], ["Ga", 0.1667, 0.8333, 0.1101], ["Ga", 0.0, 0.0, 0.1101], ["Ga", 0.1667, 0.3333, 0.1101], ["Ga", 0.3333, 0.6667, 0.1101], ["Ga", 0.3333, 0.1667, 0.1101], ["Ga", 0.5, 0.5, 0.1101], ["Ga", 0.6667, 0.8333, 0.1101], ["Ga", 0.5, 0.0, 0.1101], ["Ga", 0.6667, 0.3333, 0.1101], ["Ga", 0.8333, 0.6667, 0.1101], ["Ga", 0.8333, 0.1667, 0.1101], ["N", 0.1667, 0.6667, 0.1236], ["N", 0.3333, 1.0, 0.1236], ["N", 0.1667, 0.1667, 0.1236], ["N", 0.3333, 0.5, 0.1236], ["N", 0.5, 0.8333, 0.1236], ["N", 0.5, 0.3333, 0.1236], ["N", 0.6667, 0.6667, 0.1236], ["N", 0.8333, 1.0, 0.1236], ["N", 0.6667, 0.1667, 0.1236], ["N", 0.8333, 0.5, 0.1236], ["N", 0.0, 0.8333, 0.1236], ["N", 1.0, 0.3333, 0.1236], ["Ga", 0.1667, 0.6667, 0.1651], ["Ga", 0.3333, 1.0, 0.1651], ["Ga", 0.1667, 0.1667, 0.1651], ["Ga", 0.3333, 0.5, 0.1651], ["Ga", 0.5, 0.8333, 0.1651], ["Ga", 0.5, 0.3333, 0.1651], ["Ga", 0.6667, 0.6667, 0.1651], ["Ga", 0.8333, 1.0, 0.1651], ["Ga", 0.6667, 0.1667, 0.1651], ["Ga", 0.8333, 0.5, 0.1651], ["Ga", 0.0, 0.8333, 0.1651], ["Ga", 1.0, 0.3333, 0.1651], ["N", 0.0, 0.5, 0.1787], ["N", 0.1667, 0.8333, 0.1787], ["N", 0.0, 0.0, 0.1787], ["N", 0.1667, 0.3333, 0.1787], ["N", 0.3333, 0.6667, 0.1787], ["N", 0.3333, 0.1667, 0.1787], ["N", 0.5, 0.5, 0.1787], ["N", 0.6667, 0.8333, 0.1787], ["N", 0.5, 0.0, 0.1787], ["N", 0.6667, 0.3333, 0.1787], ["N", 0.8333, 0.6667, 0.1787], ["N", 0.8333, 0.1667, 0.1787], ["Ga", 0.0, 0.5, 0.2201], ["Ga", 0.1667, 0.8333, 0.2201], ["Ga", 0.0, 0.0, 0.2201], ["Ga", 0.1667, 0.3333, 0.2201], ["Ga", 0.3333, 0.6667, 0.2201], ["Ga", 0.3333, 0.1667, 0.2201], ["Ga", 0.5, 0.5, 0.2201], ["Ga", 0.6667, 0.8333, 0.2201], ["Ga", 0.5, 0.0, 0.2201], ["Ga", 0.6667, 0.3333, 0.2201], ["Ga", 0.8333, 0.6667, 0.2201], ["Ga", 0.8333, 0.1667, 0.2201], ["N", 0.1667, 0.6667, 0.2337], ["N", 0.3333, 1.0, 0.2337], ["N", 0.1667, 0.1667, 0.2337], ["N", 0.3333, 0.5, 0.2337], ["N", 0.5, 0.8333, 0.2337], ["N", 0.5, 0.3333, 0.2337], ["N", 0.6667, 0.6667, 0.2337], ["N", 0.8333, 1.0, 0.2337], ["N", 0.6667, 0.1667, 0.2337], ["N", 0.8333, 0.5, 0.2337], ["N", 0.0, 0.8333, 0.2337], ["N", 1.0, 0.3333, 0.2337], ["H", 0.3333, 1.0, 0.2553], ["H", 0.1667, 0.1667, 0.2553], ["H", 0.3333, 0.5, 0.2553], ["H", 0.5, 0.8333, 0.2553], ["H", 0.6667, 0.6667, 0.2553], ["H", 0.6667, 0.1667, 0.2553], ["H", 0.8333, 0.5, 0.2553], ["H", 0.0, 0.8333, 0.2553], ["H", 1.0, 0.3333, 0.2553], ["O", 0.8721, 0.2787, 0.6979], ["O", 0.0443, 0.5243, 0.6294], ["O", 0.9689, 0.0038, 0.9616], ["O", 0.7327, 0.7408, 0.7849], ["O", 0.8642, 0.511, 0.6931], ["O", 0.1376, 0.1086, 0.7657], ["O", 0.8918, 0.0298, 0.7875], ["O", 0.5028, 0.1452, 0.9185], ["O", 0.6732, 0.6053, 0.8498], ["Si", 0.5342, 0.075, 0.8907], ["La", 0.4072, 0.752, 0.8458], ["O", 0.8628, 0.696, 0.6332], ["Si", 0.8591, 0.4538, 0.8653], ["O", 0.0297, 0.655, 0.918], ["O", 0.6818, 0.8588, 0.9653], ["La", 0.5512, 0.7909, 0.921], ["O", 0.2682, 0.8744, 0.8429], ["La", 0.5709, 0.2881, 0.7794], ["Si", 0.1811, 0.5298, 0.6459], ["O", 0.6785, 0.3271, 0.725], ["O", 0.1459, 0.8291, 0.6327], ["O", 0.8289, 0.0764, 0.8501], ["La", 0.9384, 0.9604, 0.838], ["Si", 0.86, 0.7083, 0.7821], ["La", 0.5083, 0.5675, 0.7942], ["O", 0.4681, 0.1174, 0.8644], ["O", 0.6532, 0.9031, 0.7414], ["O", 0.2347, 0.9059, 0.7311], ["O", 0.9092, 0.3391, 0.8597], ["Si", 0.3696, 0.0473, 0.9407], ["O", 0.4523, 0.7628, 0.7933], ["La", 0.1901, 0.9162, 0.7816], ["O", 0.5003, 0.3815, 0.8215], ["O", 0.7567, 0.2474, 0.7846], ["Si", 0.3999, 0.0117, 0.7291], ["O", 0.979, 0.8038, 0.8065], ["O", 0.3693, 0.7341, 0.7386], ["O", 0.5054, 0.3734, 0.8762], ["La", 0.9077, 0.9559, 0.7329], ["O", 0.8294, 0.1394, 0.9622], ["O", 0.5194, 0.5021, 0.6343], ["O", 0.5321, 0.375, 0.6799], ["La", 0.0909, 0.6905, 0.7068], ["O", 0.4661, 0.4719, 0.9624], ["O", 0.3444, 0.6172, 0.9572], ["Si", 0.0517, 0.1597, 0.7865], ["O", 0.2354, 0.9819, 0.9198], ["O", 0.4369, 0.9699, 0.9596], ["O", 0.1166, 0.1822, 0.8181], ["La", 0.5832, 0.4133, 0.9242], ["O", 0.1524, 0.5445, 0.6787], ["La", 0.6656, 0.0109, 0.7869], ["O", 0.6438, 0.6387, 0.908], ["O", 0.7896, 0.963, 0.9189], ["Si", 0.0124, 0.8299, 0.6457], ["O", 0.0563, 0.2929, 0.772], ["Si", 0.4073, 0.0251, 0.8355], ["Si", 0.5065, 0.3546, 0.6447], ["La", 0.2465, 0.3332, 0.7389], ["O", 0.8315, 0.1655, 0.6351], ["O", 0.3489, 0.5298, 0.8366], ["O", 0.4593, 0.9063, 0.8934], ["O", 0.363, 0.2212, 0.6344], ["Si", 0.3213, 0.6787, 0.7713], ["O", 0.1427, 0.8073, 0.9646], ["Si", 0.8209, 0.9925, 0.9516], ["O", 0.9503, 0.7777, 0.7524], ["O", 0.8727, 0.8062, 0.8772], ["O", 0.4559, 0.3939, 0.7599], ["O", 0.8033, 0.5408, 0.7846], ["La", 0.8771, 0.344, 0.9313], ["O", 0.9993, 0.8125, 0.6796], ["La", 0.2853, 0.3116, 0.8525], ["O", 0.6441, 0.3578, 0.6302], ["Si", 0.3223, 0.4608, 0.9486], ["O", 0.5322, 0.7522, 0.6943], ["O", 0.7267, 0.4004, 0.843], ["O", 0.8645, 0.6584, 0.9609], ["O", 0.4802, 0.9504, 0.7092], ["O", 0.0113, 0.9734, 0.6342], ["La", 0.8393, 0.3714, 0.6538], ["O", 0.3242, 0.6531, 0.6329], ["La", 0.9636, 0.4473, 0.7886], ["O", 0.6124, 0.7844, 0.8703], ["La", 0.6934, 0.709, 0.6678], ["O", 0.2973, 0.5233, 0.77], ["O", 0.6168, 0.1979, 0.6756], ["La", 0.61, 0.9812, 0.6626], ["O", 0.8225, 0.9418, 0.6864], ["Si", 0.8539, 0.1849, 0.8744], ["O", 0.4814, 0.9869, 0.6308], ["O", 0.6973, 0.3413, 0.9593], ["La", 0.0972, 0.814, 0.882], ["La", 0.0038, 0.1447, 0.6667], ["O", 0.4199, 0.1556, 0.7144], ["O", 0.6631, 0.8269, 0.6337], ["Si", 0.6036, 0.4356, 0.8487], ["Si", 0.013, 0.6701, 0.9511], ["O", 0.7875, 0.4322, 0.8968], ["O", 0.5266, 0.9873, 0.8266], ["O", 0.0799, 0.1568, 0.7102], ["O", 0.9637, 0.4776, 0.7395], ["Si", 0.5162, 0.8284, 0.7216], ["O", 0.9693, 0.2249, 0.8998], ["O", 0.7048, 0.147, 0.8908], ["O", 0.3685, 0.1011, 0.8112], ["O", 0.3182, 0.4076, 0.9165], ["O", 0.1608, 0.3729, 0.6365], ["Si", 0.8474, 0.3888, 0.7159], ["Si", 0.7041, 0.709, 0.8772], ["O", 0.176, 0.3367, 0.9623], ["O", 0.186, 0.6896, 0.78], ["O", 0.9885, 0.6022, 0.8573], ["O", 0.348, 0.1606, 0.9599], ["Si", 0.5638, 0.2648, 0.6983], ["La", 0.123, 0.1379, 0.9198], ["O", 0.1255, 0.0814, 0.8743], ["O", 0.465, 0.0432, 0.7606], ["O", 0.0111, 0.5263, 0.9639]]}, "definitions": "The barrier for holes is the channel's valence edge less the insulator's, and that for electrons is the insulator's conduction edge less the channel's. By our own rule, the glass's valence edge passes over one filled level for every 20 anions, which in oxides usually puts it 0.2 to 0.7 eV under the highest, and with nitrogen can put it further. Its conduction edge passes over up to as many empty levels that are spread over fewer than ten atoms.", "run_times": ["r²SCAN and HSE06 on the channel's crystal (4 atoms): 11 s on 16 vCPUs (Intel Xeon).", "melt, quench and vibrations of the glass with PET-MAD, 6 runs (99 atoms): 2,179 to 2,580 s each on 4 vCPUs (AMD EPYC).", "r²SCAN relaxation of the glass in the DFT code, 6 runs (99 atoms): 121 to 336 s each on 16 vCPUs (AMD EPYC, Intel Xeon).", "levels of the glass in the DFT code, once with HSE06 and twice with dielectric-dependent PBE0, 6 runs (99 atoms): 197 to 767 s each on 16 vCPUs (AMD EPYC, Intel Xeon).", "melt and quench of the insulator on the channel with PET-MAD, 10 runs (287 atoms): 859 to 2,000 s each on 16 vCPUs (AMD EPYC, Intel Xeon).", "r²SCAN relaxation of the stack in the DFT code, 10 runs (377 atoms): 502 to 1,003 s each on 16 vCPUs (AMD EPYC, Intel Xeon)."]}